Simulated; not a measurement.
{"formula": "VO2", "space_group": "Pnma", "property": "refractive index and optical absorption", "method": {"name": "r²SCAN+U by independent particles, moved to HSE06's gap, without excitons, local fields, phonons or spin–orbit coupling", "program": "dft", "known_error": "We have no test on magnets, and in our tests on 54 other crystals with direct gaps over 1.2 eV, it missed the refractive index measured below the gap by 3% on average."}, "notes": ["HSE06 can hold up moments and open a false gap in a compound that is really a metal, as many with one d electron or a mixed valence are.", "The onsets share the error of HSE06's gap. In our tests on seven magnetic oxides of Ti or V, HSE06's gap was 0.9 to 2.2 eV wider than the measured one.", "Coordinates of k are in the reciprocal axes of the conventional cell.", "The remaining notes are on the crystal's structure and ground state.", "A crystal with this formula and space group has been made, but this one began from another, predicted structure, and needn't have the same arrangement of atoms.", "r²SCAN+U can choose the wrong magnetic order, or give one to a crystal that really has none.", "A U can give moments to a compound with one d electron that really has none, as it does the metal SrVO₃, and VO₂, whose ions really pair."], "caution": "Some of these results are doubtful; see the notes after them.", "structure": {"cell": {"a": 8.593, "b": 3.021, "c": 10.179}, "sites": [["V", "4c", 0.0596, 0.25, 0.1133], ["V", "4c", 0.0811, 0.25, 0.6028], ["O", "4c", 0.0736, 0.25, 0.4289], ["O", "4c", 0.284, 0.25, 0.139], ["O", "4c", 0.3892, 0.25, 0.4849], ["O", "4c", 0.487, 0.25, 0.7234]], "relaxed_in": "r²SCAN+U (U = 1 eV on V)", "starting_structure": "a calculated one from the Alexandria database"}, "values": {"refractive_index_at_long_wavelengths": 2.39, "electronic_permittivity": 5.73, "refractive_index_at_589_nm": 2.56, "refractive_index_at_589_nm_by_polarisation": {"along a": 2.48, "along b": 2.51, "along c": 2.69}, "birefringence_at_long_wavelengths": 0.17, "birefringence_at_589_nm": 0.203, "abbe_number": null, "onset_of_direct_absorption_at_1_per_μm_eV": 2.58, "onset_above_band_gap_eV": 0.26, "onset_of_direct_absorption_at_10_per_μm_eV": 2.86, "direct_absorption_at_589_nm_per_μm": 0, "efficiency_of_an_ideal_solar_cell_0.5_μm_thick_by_direct_absorption_percent": 9.6}, "measured": ["Measured on VO2 (P21/c): electronic permittivity 12 (295 K, infrared micro-transmission).", "Measured on VO2 (P21/c): electronic permittivity 9.7.", "Measured on VO2 (P21/c): refractive index 2.51 (at 630 nm).", "Measured on VO2 (P21/c): refractive index 2.59.", "Measured on VO2 (P21/c): refractive index 2.76 (at 3400 nm)."], "ground_state": {"method": "r²SCAN+U", "program": "dft", "energy_above_hull_meV_per_atom": 75, "magnetic_order": "ferromagnetic"}, "notes_on_the_results": {"notes": ["Every transition is moved up by 1.52 eV, which makes the least direct gap 2.58 eV, as in HSE06. The band gap in HSE06 is 2.33 eV, and without phonons nothing is absorbed between the two.", "The transition across r²SCAN+U's least direct gap, at a point near k = (0, 0.24, 0.28), is weak: its Kane energy 2|p|²/m is 0.04 eV, as a mean over polarisations (0.00 along a, 0.12 along b and 0.00 along c). The first transition at that point whose mean Kane energy is 1 eV or more lies 2.77 eV higher.", "The polarisations' onsets lie close together: their spread, from where one reaches 1 per μm to where all do, is 0.05 eV.", "Up to 10 eV, the mean ε₂, smoothed by 0.1 eV, has peaks of 2.3 at 3.1 eV, 8.9 at 5.7 eV and 7.9 at 8.4 eV.", "The mean index rises by 0.2725 from 656 to 486 nm, for an Abbe number of 5.7, which doesn't count, since the crystal absorbs at or near those wavelengths.", "Sunlight (AM1.5G) offers 8.5 mA/cm² above the band gap of 2.33 eV, of which a film 500 nm thick on a mirror, with no reflection at its front, absorbs 5.2 by direct transitions. With only the radiative loss of a perfect absorber with that gap, a film's efficiency would be 9.6%. That is as uncertain as the absorption near the edge.", "The shift exceeds the gap that it corrects, so the strength of the absorption near the edge is uncertain. Where that absorption is strong, the index is uncertain too, even at long wavelengths. In a magnet one shift for all transitions is crude, and those within an ion's own shell, which colour many such crystals, are missing.", "The remaining notes are on the crystal's structure and ground state.", "The crystal lies 75 meV per atom above another structure of this formula, one from our own calculations in space group P2_1/c.", "Another structure of this formula, a measured one (COD 3000344) in space group P2_1/c, lies 66 meV per atom below the crystal."]}, "run_times": {"this_property": ["HSE06 single point with band energies (24 atoms, 32 k-points, bands at 4 k-points, spin-polarised): 51 s on 16 vCPUs (AMD EPYC).", "r²SCAN+U single point with independent-particle optics (24 atoms, 168 k-points, 84-point k-mesh for the optics, 206 bands, k·p interpolation between the k-points, spin-polarised): 87 s on 16 vCPUs (Intel Xeon).", "r²SCAN+U single point with independent-particle optics (24 atoms, 168 k-points, 1 k-point for the optics, 70 empty bands, spin-polarised): 63 s on 16 vCPUs (Intel Xeon).", "Together these used 54 vCPU-minutes."]}}